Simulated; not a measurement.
{"property": "adsorption energy", "adsorbate": "Si(nPr)Cl3", "adsorbate_name": "trichloro(propyl)silane", "adsorbate_formula": "C3H7Cl3Si", "surface": "Ru(0001), with a full layer of H in fcc hollows", "series": ["Adsorption of Si(nPr)Cl3 on Ru(0001), changing how the surface is ended"], "definition": "The energy of the slab with one adsorbate, less those of the relaxed clean slab and the free adsorbate, so that a negative one means binding. It has no zero-point, thermal or spin–orbit term.", "method": "Plane-wave PAW DFT, with a dipole correction and Gaussian smearing of 0.2 eV, extrapolated to none. r²SCAN+rVV10 relaxed the slabs at a cutoff of 570 eV with a shifted 2×2 mesh, and their energies are single points with a shifted 3×3 mesh. rev-vdW-DF2 and vdW-DF2 each relaxed the lowest structure and its references again, with no search of its own (so a looser form may be lower in it) and with the slab scaled to its own lattice, at 510 eV (570 for vdW-DF2). The free adsorbate is in a box, at Γ with 0.01 eV of smearing, relaxed from a conformer that the learned potential OrbMol chose. The DFT code's cutoffs are the middle of a smooth edge, and its single points have its search for lower electronic states. The slab's runs have no spin.", "slab": "The slab was cut from the bulk crystal, with 4 atomic layers. The lowest 2 are held at the bulk's places. Its cell has 64 Ru and 16 H, and one adsorbate on one side, which is 0.99 per nm².", "search": "The learned potential PET-MAD with D3 and another learned potential proposed poses from 240 starts and 48 further moves. DFT took a few steps in 10 trials, and went on to relax 4. The search was for the whole molecule, and didn't look for its reactions, whose products may lie much lower. Starts were put in contact, so a barrier may lie between the gas and a structure here.", "known_errors": "This sort of face wasn't checked against measurements. On others r²SCAN+rVV10 mostly bound small adsorbates too strongly, with mean errors of 23% for atoms, radicals and CO on bare metals, 31% for other molecules there and 41% on bare conducting compounds. Against the RPA on its own structures, on Cu, Ru, Mo and TiN, r²SCAN+rVV10 bound molecules more strongly by 0.42 eV on average (44%, in 38 cases), and atoms and radicals by 0.45 eV (12%, in 17). rev-vdW-DF2 did so by 21% and 13%. In 70 random cases, two searches that were at least as thorough as this one differed by over 0.05 eV in five (by up to 1.2 eV, or about 50%), and in a sixth only one of them found a minimum with the molecule whole. So a lower structure is missed in a few per cent or more. In 25 cases, 1.3 to 2 times the area moved the energy by 0.02 eV on average (1%), and 0.19 at most. On ten metallic faces two more held layers moved CO's and O's energies by 0.06 eV on average (2%), and by 0.13 at most.", "adsorption_energy_eV": {"r²SCAN+rVV10": -0.63, "rev-vdW-DF2": -0.54, "vdW-DF2": -0.53}, "agreement": "The 3 functionals agree on the sign. They span 0.10 eV, or 16% of r²SCAN+rVV10's value.", "log10_of_the_desorption_rate_per_s": {"about": "Only an estimate, which takes the binding energy for the barrier. Its prefactor of 1e16 per second is assumed, and could be off by two or three powers of ten. Each 0.1 eV of error in the energy is about another, and r²SCAN+rVV10 mostly binds too strongly, so the true rate is probably higher, and may lie outside the range. A reaction may come first.", "150 °C": {"r²SCAN+rVV10": 8, "range_over_the_functionals": [8, 10]}, "300 °C": {"r²SCAN+rVV10": 10, "range_over_the_functionals": [10, 11]}}, "in_r²SCAN+rVV10": {"geometry": {"about": "A bond here is a distance within 0.4 Å of the sum of two covalent radii, or 0.3 Å with H.", "binding": "No atom of it is within bonding distance of the surface, and it has no ordinary hydrogen bond.", "pair_that_comes_nearest_to_a_bond_ang": {"adsorbate H to surface Ru": 3.06}, "height_of_its_lowest_Cl_over_the_outermost_Ru_ang": 3.77, "largest_move_in_the_slab_but_for_H_ang": {"Ru": 0.0}, "shortest_distance_to_its_periodic_images_ang": 4.45}, "parts_of_the_energy_eV": {"straining_the_slab": 0.0, "straining_the_adsorbate": 0.02, "between_its_periodic_images_without_the_slab": -0.02, "joining_the_two_in_those_shapes": -0.63}, "rVV10's_term_within_the_whole_eV": -0.51, "bader_charges_e": {"net_on_the_adsorbate's_atoms": -0.03}, "dipole_of_the_free_adsorbate_debye": 2.16, "work_function_clean_and_covered_eV": [5.08, 5.14], "d_band_centre_of_the_clean_site_from_the_fermi_level_eV": {"Ru": -1.82}, "structure": {"about": "In Å, from the slab's nearest atom, with z along the outward normal.", "cell_ang": [[10.788, 0.0, 0.0], [-5.394, 9.343, 0.0], [0.0, 0.0, 28.0]], "adsorbate": ["Si 0.15 -3.24 3.54", "C 1.75 0.61 2.98", "C 1.73 -0.90 3.15", "C 0.31 -1.47 3.05", "H 1.21 1.10 3.79", "H 1.28 0.90 2.04", "H 2.78 1.00 2.96", "H 2.36 -1.38 2.38", "H 2.18 -1.17 4.11", "H -0.07 -1.36 2.03", "H -0.37 -0.91 3.70", "Cl -1.65 -4.00 2.92", "Cl 1.64 -4.39 2.75", "Cl 0.25 -3.43 5.57"], "nearest_atoms_of_the_slab": ["H 0.00 0.00 0.00", "H 1.36 2.34 0.01", "H -1.34 -2.33 0.01", "H 2.71 0.00 0.01", "H 1.35 -2.33 0.01", "H 2.72 -4.68 0.00", "Ru 0.00 -1.56 -1.02", "H 4.05 -2.34 0.02", "Ru 1.35 0.78 -1.03", "H -2.70 -4.68 0.00", "H 0.00 -4.68 0.01", "Ru 2.70 -1.56 -1.02", "H 4.05 2.33 0.02", "H -2.69 0.00 0.01", "H -1.34 2.33 0.01", "H 1.36 -7.00 0.01", "Ru 1.35 -3.89 -1.03"]}}, "as_the_other_functionals_relaxed_it": {"rev-vdW-DF2": {"lattice_longer_by_percent": 0.5, "distance_from_its_H_to_Ru_ang": 3.09}, "vdW-DF2": {"lattice_longer_by_percent": 3.6, "distance_from_its_H_to_Ru_ang": 3.24}}, "orbital_levels_from_the_vacuum_eV": {"about": "An empty level within 1.2 eV of the vacuum is left out.", "r²SCAN+rVV10": {"free_adsorbate": {"highest_filled": -7.87}}}, "runs_below": "They are those on the slab with its adsorbate, and any that ran out of memory. The references' had like inputs, and are left out with their warnings. The first steps were stopped after six on purpose, which the DFT code can call a failure.", "run_times": ["relaxations with a learned potential, and not DFT (94 atoms): 35 s on one shared H100.", "search for poses with the learned potential PET-MAD-S 1.6.0 and D3 (94 atoms): 1,027 s on 16 vCPUs (AMD EPYC).", "r²SCAN+rVV10 first steps from several poses in the DFT code, 3 runs (94 atoms): 683 to 2,463 s each on 8 vCPUs (AMD EPYC, Intel Xeon).", "r²SCAN+rVV10 relaxation, 3 runs (94 atoms): 90 to 369 s each on 8 vCPUs (AMD EPYC, Intel Xeon).", "r²SCAN+rVV10 single point, 3 runs (94 atoms): 351 to 1,463 s each on 8 vCPUs (AMD EPYC, Intel Xeon).", "rev-vdW-DF2 relaxation (94 atoms): 232 s on 8 vCPUs (AMD EPYC).", "rev-vdW-DF2 single point (94 atoms): 141 s on 8 vCPUs (AMD EPYC).", "vdW-DF2 relaxation (94 atoms): 864 s on 8 vCPUs (AMD EPYC).", "vdW-DF2 single point (94 atoms): 185 s on 8 vCPUs (Intel Xeon)."]}